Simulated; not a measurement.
{"formula": "Pb2Sn3S8", "space_group": "C2/m", "property": "refractive index and optical absorption", "method": {"name": "r²SCAN+rVV10 by independent particles, moved to HSE06's gap, without excitons, local fields, phonons or spin–orbit coupling", "program": "dft", "known_error": "In our tests on 54 crystals with direct gaps over 1.2 eV, it missed the refractive index measured below the gap by 3% on average, while Abbe numbers were about a quarter too high, and absorption near the edge was often only half the measured."}, "notes": ["If p, d or f levels of Pb form a band edge, spin–orbit coupling mixes them, which can brighten a weak or forbidden transition, though not one that parity forbids, and can shrink the spread between polarisations.", "The onsets share the error of HSE06's gap. In our tests on 150 semiconductors to which it gave 1 to 4 eV, HSE06 missed the measured gap by 0.3 eV on average, and was up to about 1 eV too narrow in ionic ones.", "Coordinates of k are in the reciprocal axes of the conventional cell."], "caution": "Some of these results are doubtful; see the notes after them.", "structure": {"cell": {"a": 14.25, "b": 7.483, "c": 6.548, "beta": 108.61}, "sites": [["Pb", "4i", 0.2736, 0, 0.8398], ["Sn", "2a", 0, 0, 0], ["Sn", "4h", 0, 0.2589, 0.5], ["S", "4i", 0.1045, 0, 0.4038], ["S", "4i", 0.3824, 0, 0.5334], ["S", "8j", 0.1062, 0.2325, 0.8964]], "relaxed_in": "r²SCAN+rVV10", "starting_structure": "a calculated one from the Alexandria database"}, "values": {"refractive_index_at_long_wavelengths": 2.79, "electronic_permittivity": 7.78, "refractive_index_at_589_nm": 3.21, "refractive_index_at_589_nm_by_polarisation": {"at 26° from a": 3.11, "along b": 3.2, "at 45° from c": 3.31}, "birefringence_at_long_wavelengths": 0.125, "birefringence_at_589_nm": 0.199, "abbe_number": null, "onset_of_direct_absorption_at_1_per_μm_eV": 1.94, "onset_above_band_gap_eV": 0.74, "onset_of_direct_absorption_at_10_per_μm_eV": 2.65, "direct_absorption_at_589_nm_per_μm": 6.2, "efficiency_of_an_ideal_solar_cell_0.5_μm_thick_by_direct_absorption_percent": 13.3}, "ground_state": {"method": "r²SCAN+rVV10", "program": "dft", "energy_above_hull_meV_per_atom": 70, "magnetic_order": "none"}, "notes_on_the_results": {"notes": ["Every transition is moved up by 0.50 eV, which makes the least direct gap 1.81 eV, as in HSE06. The band gap in HSE06 is 1.21 eV, and without phonons nothing is absorbed between the two.", "The transition across r²SCAN+rVV10's least direct gap, at a point near k = (0.66, 0, −0.44), is forbidden or nearly so: its Kane energy 2|p|²/m is under 0.01 eV. The first transition at that point whose mean Kane energy is 1 eV or more lies 2.37 eV higher.", "Some polarisation reaches 1 per μm at 1.92 eV, and at 2.01 eV all of them do, a spread of 0.10 eV. The first polarisation lies at 33° from a and the last at 32° from c, 72° apart.", "Up to 9 eV, the mean ε₂, smoothed by 0.1 eV, has a peak of 14 at 5.1 eV.", "Light of 589 nm lies above the direct gap, so the index there is the real part of a complex one, which we haven't tested and which can change fast with the wavelength. The mean index rises by 0.0835 from 656 to 486 nm, for an Abbe number of 26.3, which doesn't count, since the crystal absorbs at or near those wavelengths.", "Sunlight (AM1.5G) offers 39.7 mA/cm² above the band gap of 1.21 eV, of which a film 500 nm thick on a mirror, with no reflection at its front, absorbs 16.3 by direct transitions. With only the radiative loss of a perfect absorber with that gap, a film's efficiency would be 13.3%. With so indirect a gap a real film also absorbs with a phonon's help, as silicon does, and could be far more efficient.", "Spin–orbit coupling, which is left out, narrows the least direct gap by 0.05 eV, and may move the onsets by as much.", "The remaining notes are on the crystal's structure and ground state.", "Spin–orbit coupling narrows the gap in r²SCAN+rVV10 little, if at all. In our tests on such compounds of Pb, Bi or Po, that gap was typically 20 to 30% narrower than HSE06's, which may itself be too wide."]}, "run_times": {"this_property": ["HSE06 single point with band energies (13 atoms, 48 k-points, bands at 5 k-points): 18 s on 16 vCPUs (AMD EPYC).", "r²SCAN+rVV10 single point with independent-particle optics (13 atoms, 120 k-points, 60-point k-mesh for the optics, 120 bands, k·p interpolation between the k-points): 31 s on 16 vCPUs (Intel Xeon).", "r²SCAN+rVV10 single point with independent-particle optics (13 atoms, 120 k-points, 1 k-point for the optics, 20 empty bands): 12 s on 16 vCPUs (AMD EPYC).", "Together these used 16 vCPU-minutes."]}}